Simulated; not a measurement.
{"formula": "Nb2MoO6", "space_group": "C2/m", "property": "relaxed structure and formation energy", "method": {"name": "r²SCAN+U (U = 2.7 eV on Mo)", "program": "dft", "known_error": "On oxides and halides with a U in our tests, it missed measured formation enthalpies by 0.03 eV per atom and volumes by 1% on average. Its competing phases and elements may have used any of our builds. Put on one zero, their energies agreed within 0.13 meV per atom in nine of ten, but about one magnetic run in fifty ended in another state."}, "notes": ["The hull is built from a list of measured and predicted phases of these elements, in the same method. Most of those were relaxed by a learned potential and then loosely by DFT, which in a few left the potential's cell as it was.", "The energies of the metals with a U, and of O₂, F₂ and Cl₂, each have a shift that is fitted to measured formation enthalpies.", "A label such as O1 counts that element's sites, in the structure's order.", "The formation energy is relative to bcc Nb, Mo's fitted energy and O₂'s fitted energy.", "Our list of phases has no other structure of this formula, so none was compared.", "The gap in r²SCAN+U may be too narrow, but a U on Mo or W can also open a gap in a crystal that is really a metal.", "r²SCAN+U can choose the wrong magnetic order, or give one to a crystal that really has none."], "caution": "Some of these results are doubtful; see the notes after them.", "values": {"formation_energy_eV_per_atom": -2.619, "energy_above_hull_meV_per_atom": 85, "band_gap_eV": 0.16, "gap_is_direct": false, "least_direct_gap_eV": 0.22, "density_g_per_cm3": 6.39, "volume_Å3_per_atom": 10.9, "magnetic_order": "ferrimagnetic", "kind_of_order_is_decided_in_this_method": true, "net_moment_μB_per_formula_unit": 2.0, "dimensions_of_bonding": 3, "is_polar": false, "nearest_neighbours_Å": {"Nb–O": 1.93, "Mo–O": 2.1}, "neighbours": {"Nb": "7 O at 1.93 to 2.31 Å", "Mo": "6 O (4 at 2.10 and 2 at 2.11 Å) [MoO₆ octahedron, angles 79 to 101°]", "O1": "2 Nb at 2.01 Å and 1 Mo at 2.11 Å", "O2": "4 Nb (1 at 2.11, 2 at 2.18 and 1 at 2.31 Å)", "O3": "1 Nb at 1.93 Å and 2 Mo at 2.10 Å"}, "shortest_distances_of_other_pairs_Å": {"Nb–Nb": 3.23, "Mo–Mo": 3.23, "Nb–Mo": 3.63}, "lowest_mixture_of_other_formulas": [{"formula": "NbMoO4", "space_group": "I4_1md", "share_of_atoms": 0.491, "formation_energy_eV_per_atom": -2.591, "structure_is_from": "our own calculations"}, {"formula": "Nb12O29", "space_group": "C2/m", "share_of_atoms": 0.479, "formation_energy_eV_per_atom": -2.986, "structure_is_from": "the Materials Project"}, {"formula": "Mo", "share_of_atoms": 0.029}], "energy_above_that_mixture_meV_per_atom": 85}, "structure": {"cell": {"a": 15.665, "b": 3.231, "c": 4.005, "beta": 104.56}, "sites": [["Nb", "4i", 0.3292, 0, 0.3425], ["Mo", "2a", 0, 0, 0], ["O", "4i", 0.1139, 0, 0.8097], ["O", "4i", 0.2671, 0, 0.754], ["O", "4i", 0.4355, 0, 0.7101]], "relaxed_in": "r²SCAN+U (U = 2.7 eV on Mo)", "before_relaxation": {"source": "a calculated one from the Alexandria database", "space_group": "C2/m", "cell": {"a": 15.851, "b": 3.286, "c": 4.065, "beta": 104.31}, "sites": [["Nb", "4i", 0.3288, 0, 0.3451], ["Mo", "2a", 0, 0, 0], ["O", "4i", 0.1144, 0, 0.8069], ["O", "4i", 0.2669, 0, 0.7534], ["O", "4i", 0.4353, 0, 0.7111]]}}, "notes_on_the_results": {"notes": ["DFT reaches this structure both by itself and after a learned potential has taken the relaxation's first steps. No distortion of lower symmetry was looked for, except any that an order of spins or orbitals brings, so the crystal may be unstable against one.", "Through its 7 O, Nb shares edges with 6 Nb, and corners with 2 Nb and 4 Mo. Through its 6 O, Mo shares edges with 2 Mo, and corners with 8 Nb.", "The lowest calculated mixture of competing phases rests on the fitted energy of Mo, with which that metal's compounds are usually off by 0.1 eV for each of its atoms, and seldom by over 0.3. Alloys and other metal-rich compounds of Mo are left out in r²SCAN+U, and one of them might lower the mixture.", "A distortion to a lower symmetry shifts atoms by up to 0.08 Å, which is averaged out in the structure that is given. Before that averaging, Mo has 6 O at 2.08 to 2.11 Å.", "Occupations of the d shells' natural orbitals, out of 1 for each spin, with U = 2.7 eV on Mo: Mo, majority 0.97, 0.96, 0.95, 0.30, 0.29 and minority 0.26 × 2, 0.12, 0.11, 0.09.", "The electrons with a U may settle in several states, and this is the lowest that a search found in this cell.", "Both edges of the gap belong to the minority spin. Its gap is called direct or indirect in the zone of the magnetic cell, which is 4 times as large as the crystal's primitive cell and folds its bands.", "A U works against bonds between atoms of Mo or W, and favours moments in their place. In our tests the U stretched the Mo–Mo pairs of four halides 0.6 to 0.7 Å beyond their measured lengths, which r²SCAN alone missed by 0.2 to 0.3. It stretched two other crystals' by 0.2, and left several as they were. In this crystal, atoms of Mo or W have moments, and their polyhedra share edges or faces. Not all such neighbours really bond. But if these do, their moments, their couplings and the gap may be false, and a form with shorter bonds may be more stable. An oxide may also seem much more stable than it is: of 36 with such moments, the U lowered the energy above the hull in 28, and by over 100 meV per atom in 11."]}, "run_times": {"relaxation_and_ground_state": ["The learned potential PET-MAD, first guess at the structure, which DFT may not use (9 atoms): 9 s on 4 vCPUs (Intel Xeon).", "r²SCAN+U single point, 12 runs (9 atoms, spin-polarised): from 8 s (80 k-points) to 20 s (320 k-points, light settings) on 4 vCPUs (AMD EPYC), summing to 2.5 min.", "r²SCAN+U single point, 18 runs (spin-polarised): from 9 s (9 atoms, 432 k-points, light settings) to 2.2 min (36 atoms, 320 k-points) on 16 vCPUs (AMD EPYC), summing to 10 min.", "r²SCAN+U search for the lowest filling of the orbitals, 3 runs (spin-polarised, light settings): from 8 s (9 atoms, 25 k-points) to 33 s (36 atoms, 8 k-points) on 4 vCPUs (AMD EPYC), summing to 73 s.", "r²SCAN+U relaxation, 6 runs (spin-polarised): from 13 s (9 atoms, 160 k-points, 6 steps) to 5.4 min (36 atoms, 120 k-points, 15 steps) on 16 vCPUs (AMD EPYC), summing to 8.8 min.", "r²SCAN+U single point (9 atoms, 280 k-points, light settings): 11 s on 4 vCPUs (AMD EPYC).", "r²SCAN+U single point with band energies, 3 runs (36 atoms, 120 k-points, spin-polarised): from 65 s (bands at 30 k-points) to 1.8 min (bands at 206 k-points) on 16 vCPUs (AMD EPYC), summing to 4.1 min.", "Together these used 6.4 vCPU-hours."]}}